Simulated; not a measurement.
{"series": "On SnF₄(001), one Sn atom takes 1 of an anionic ligand in exchange for the surface's halide", "what_changes": "the ligand", "about": "These values are gathered from the members' own records, and the series may have further members that aren't given here. A pair of members is compared in the methods that have both. The methods disagree on it if two put it in opposite orders, each by more than any stated margin, and it's otherwise too close to tell if one is within that margin. Signs are counted likewise. A percentage is null where the mean size is within the margin. Agreement between methods doesn't show that they're right.", "quantities": [{"quantity": "the energy to take up the last ligand from its acid, in eV", "methods_and_checks": ["A model of a step in thermal atomic layer etching. Materials and reagents are varied systematically, so this pair needn't be a known or workable etch. Each value is the energy of its equation's right side less the left, so a large positive one is a very unfavourable step. What isn't in square brackets is a gas. Each gas is the one written molecule, though some would condense or form dimers, as those of Al and Ga do strongly. Plane-wave PAW DFT, with no zero-point terms. Learned potentials proposed the structures, r²SCAN+rVV10 converged them, and any other method is a single point on those. RPBE has no dispersion term, so can put a state that dispersion binds, as it does a large adsorbed molecule, far too high. This sort missed our check against the temperatures at which chlorosilanes and TiCl₄ begin to etch fluoride powders, which tests only an order. Over 17 cases, the energy of an atom's whole removal from one flat face in r²SCAN+rVV10 put 28 of 38 like pairs (74%) in the measured order, where the mark was 75% and chance gives 50%. Those cases rest on seven slabs, and no other ligand or sort of surface was tested. With two or more ligands on the atom, one search alone can miss a far lower form. "], "members": [{"member": "Br", "note": "[surface] + HBr → [Sn with 1 Br] + HF.", "r²SCAN+rVV10": -0.48, "HSE06-D3(BJ)": -0.65, "rev-vdW-DF2": -0.53, "RPBE": -0.37, "ωB97M-V": -0.56}, {"member": "CF₃COO", "note": "[surface] + CF₃COOH → [Sn with 1 CF₃COO] + HF.", "r²SCAN+rVV10": 0.08, "HSE06-D3(BJ)": 0.15, "rev-vdW-DF2": 0.11, "RPBE": 0.54, "ωB97M-V": 0.05}, {"member": "CH₃", "note": "[surface] + CH₄ → [Sn with 1 CH₃] + HF.", "r²SCAN+rVV10": 0.17, "HSE06-D3(BJ)": -0.03, "rev-vdW-DF2": 0.03, "RPBE": 0.22, "ωB97M-V": 0.03}, {"member": "CH₃COO", "note": "[surface] + CH₃COOH → [Sn with 1 CH₃COO] + HF.", "r²SCAN+rVV10": -0.25, "HSE06-D3(BJ)": -0.13, "rev-vdW-DF2": -0.33, "RPBE": 0.09, "ωB97M-V": -0.26}, {"member": "Cl", "note": "[surface] + HCl → [Sn with 1 Cl] + HF.", "r²SCAN+rVV10": -0.29, "HSE06-D3(BJ)": -0.43, "rev-vdW-DF2": -0.33, "RPBE": -0.2, "ωB97M-V": -0.36}, {"member": "C₂H₅", "note": "[surface] + C₂H₆ → [Sn with 1 C₂H₅] + HF.", "r²SCAN+rVV10": 0.02, "HSE06-D3(BJ)": -0.17, "rev-vdW-DF2": -0.13, "RPBE": 0.23, "ωB97M-V": -0.1}, {"member": "H", "note": "[surface] + H₂ → [Sn with 1 H] + HF. By a learned potential, the surface with 1 H on its Sn atom and 1 F fewer is metastable by about 0.7 eV.", "r²SCAN+rVV10": 0.2, "HSE06-D3(BJ)": -0.06, "rev-vdW-DF2": 0.08, "RPBE": 0.04, "ωB97M-V": 0.02}, {"member": "HCOO", "note": "[surface] + HCOOH → [Sn with 1 HCOO] + HF.", "r²SCAN+rVV10": 0.0, "HSE06-D3(BJ)": 0.12, "rev-vdW-DF2": -0.05, "RPBE": 0.3, "ωB97M-V": 0.0}, {"member": "I", "note": "[surface] + HI → [Sn with 1 I] + HF.", "r²SCAN+rVV10": -0.63, "HSE06-D3(BJ)": -0.85, "rev-vdW-DF2": -0.69, "RPBE": -0.47, "ωB97M-V": -0.71}, {"member": "Me₂amd", "note": "[surface] + H(Me₂amd) → [Sn with 1 Me₂amd] + HF. Me₂amd is N,N'-dimethylacetamidinate.", "r²SCAN+rVV10": -0.8, "HSE06-D3(BJ)": -0.8, "rev-vdW-DF2": -0.76, "RPBE": 0.15}, {"member": "NH₂", "note": "[surface] + NH₃ → [Sn with 1 NH₂] + HF.", "r²SCAN+rVV10": 0.08, "HSE06-D3(BJ)": -0.04, "rev-vdW-DF2": -0.03, "RPBE": 0.17, "ωB97M-V": 0.02}, {"member": "NMe₂", "note": "[surface] + HNMe₂ → [Sn with 1 NMe₂] + HF. NMe₂ is dimethylamide.", "r²SCAN+rVV10": 0.02, "HSE06-D3(BJ)": -0.05, "rev-vdW-DF2": -0.07, "RPBE": 0.44}, {"member": "OCH₃", "note": "[surface] + CH₃OH → [Sn with 1 OCH₃] + HF.", "r²SCAN+rVV10": 0.06, "HSE06-D3(BJ)": 0.02, "rev-vdW-DF2": 0.01, "RPBE": 0.27, "ωB97M-V": 0.03}, {"member": "OH", "note": "[surface] + H₂O → [Sn with 1 OH] + HF.", "r²SCAN+rVV10": -0.07, "HSE06-D3(BJ)": -0.12, "rev-vdW-DF2": -0.12, "RPBE": 0.0, "ωB97M-V": -0.11}, {"member": "SCH₃", "note": "[surface] + CH₃SH → [Sn with 1 SCH₃] + HF.", "r²SCAN+rVV10": -0.44, "HSE06-D3(BJ)": -0.62, "rev-vdW-DF2": -0.54, "RPBE": -0.18, "ωB97M-V": -0.5}, {"member": "acac", "note": "[surface] + Hacac → [Sn with 1 acac] + HF. acac is acetylacetonate.", "r²SCAN+rVV10": -0.6, "HSE06-D3(BJ)": -0.53, "rev-vdW-DF2": -0.54, "RPBE": 0.18, "ωB97M-V": -0.68}, {"member": "acnac", "note": "[surface] + Hacnac → [Sn with 1 acnac] + HF. acnac is 4-iminopent-2-en-2-olate.", "r²SCAN+rVV10": -0.79, "HSE06-D3(BJ)": -0.76, "rev-vdW-DF2": -0.79, "RPBE": -0.03, "ωB97M-V": -0.87}, {"member": "dmae", "note": "[surface] + Hdmae → [Sn with 1 dmae] + HF. dmae is 2-dimethylaminoethoxide.", "r²SCAN+rVV10": -1.44, "HSE06-D3(BJ)": -1.17, "rev-vdW-DF2": -1.56, "RPBE": -0.41, "ωB97M-V": -1.48}, {"member": "hfac", "note": "[surface] + Hhfac → [Sn with 1 hfac] + HF. hfac is hexafluoroacetylacetonate.", "r²SCAN+rVV10": -0.04, "HSE06-D3(BJ)": 0.16, "rev-vdW-DF2": 0.14, "RPBE": 1.02, "ωB97M-V": -0.04}, {"member": "tfac", "note": "[surface] + Htfac → [Sn with 1 tfac] + HF. tfac is trifluoroacetylacetonate.", "r²SCAN+rVV10": -0.28, "HSE06-D3(BJ)": -0.18, "rev-vdW-DF2": -0.19, "RPBE": 0.57, "ωB97M-V": -0.35}], "agreement": {"margin": 0.03, "all methods but RPBE": {"on_each_member's_sign": {"agree": 12, "disagree": 4, "too_close_to_tell": 4}, "on_each_pair's_order": {"agree": 146, "disagree": 22, "too_close_to_tell": 22}}, "all methods": {"on_each_member's_sign": {"agree": 6, "disagree": 10, "too_close_to_tell": 4}, "on_each_pair's_order": {"agree": 114, "disagree": 57, "too_close_to_tell": 19}}, "HSE06-D3(BJ) against r²SCAN+rVV10": {"on_each_member's_sign": {"agree": 12, "disagree": 3, "too_close_to_tell": 5}, "on_each_pair's_order": {"agree": 147, "disagree": 21, "too_close_to_tell": 22}, "mean_difference": -0.033, "mean_absolute_difference_as_percent_of_the_mean_size": 38.9, "mean_absolute_difference_in_changes_between_members_as_percent_of_their_mean_size": 38.6}, "rev-vdW-DF2 against r²SCAN+rVV10": {"on_each_member's_sign": {"agree": 13, "disagree": 1, "too_close_to_tell": 6}, "on_each_pair's_order": {"agree": 161, "disagree": 8, "too_close_to_tell": 21}, "mean_difference": -0.0405, "mean_absolute_difference_as_percent_of_the_mean_size": 23.9, "mean_absolute_difference_in_changes_between_members_as_percent_of_their_mean_size": 20.5}, "ωB97M-V against r²SCAN+rVV10": {"on_each_member's_sign": {"agree": 12, "disagree": 0, "too_close_to_tell": 6}, "on_each_pair's_order": {"agree": 132, "disagree": 1, "too_close_to_tell": 20}, "mean_difference": -0.065, "mean_absolute_difference_as_percent_of_the_mean_size": 19.8, "mean_absolute_difference_in_changes_between_members_as_percent_of_their_mean_size": 11.7}, "RPBE against r²SCAN+rVV10": {"on_each_member's_sign": {"agree": 10, "disagree": 5, "too_close_to_tell": 5}, "on_each_pair's_order": {"agree": 120, "disagree": 50, "too_close_to_tell": 20}, "mean_difference": 0.402, "mean_absolute_difference_as_percent_of_the_mean_size": 124.0, "mean_absolute_difference_in_changes_between_members_as_percent_of_their_mean_size": 91.6}}}, {"quantity": "the energy for the atom to leave with its ligands, in eV", "methods_and_checks": ["A model of a step in thermal atomic layer etching. Materials and reagents are varied systematically, so this pair needn't be a known or workable etch. Each value is the energy of its equation's right side less the left, so a large positive one is a very unfavourable step. What isn't in square brackets is a gas. Each gas is the one written molecule, though some would condense or form dimers, as those of Al and Ga do strongly. Plane-wave PAW DFT, with no zero-point terms. Learned potentials proposed the structures, r²SCAN+rVV10 converged them, and any other method is a single point on those. RPBE has no dispersion term, so can put a state that dispersion binds, as it does a large adsorbed molecule, far too high. This sort missed our check against the temperatures at which chlorosilanes and TiCl₄ begin to etch fluoride powders, which tests only an order. Over 17 cases, the energy of an atom's whole removal from one flat face in r²SCAN+rVV10 put 28 of 38 like pairs (74%) in the measured order, where the mark was 75% and chance gives 50%. Those cases rest on seven slabs, and no other ligand or sort of surface was tested. With two or more ligands on the atom, one search alone can miss a far lower form. "], "members": [{"member": "Br", "note": "[Sn with 1 Br] → [vacancy] + SnF₃Br.", "r²SCAN+rVV10": 4.43, "HSE06-D3(BJ)": 3.99, "rev-vdW-DF2": 3.19, "RPBE": 1.24, "ωB97M-V": 4.22}, {"member": "CF₃COO", "note": "[Sn with 1 CF₃COO] → [vacancy] + SnF₃(CF₃COO).", "r²SCAN+rVV10": 4.41, "HSE06-D3(BJ)": 3.88, "rev-vdW-DF2": 3.14, "RPBE": 1.04, "ωB97M-V": 4.22}, {"member": "CH₃", "note": "[Sn with 1 CH₃] → [vacancy] + SnF₃(CH₃).", "r²SCAN+rVV10": 4.7, "HSE06-D3(BJ)": 4.23, "rev-vdW-DF2": 3.46, "RPBE": 1.52, "ωB97M-V": 4.47}, {"member": "CH₃COO", "note": "[Sn with 1 CH₃COO] → [vacancy] + SnF₃(CH₃COO).", "r²SCAN+rVV10": 4.46, "HSE06-D3(BJ)": 3.87, "rev-vdW-DF2": 3.31, "RPBE": 1.25, "ωB97M-V": 4.25}, {"member": "Cl", "note": "[Sn with 1 Cl] → [vacancy] + SnF₃Cl.", "r²SCAN+rVV10": 4.44, "HSE06-D3(BJ)": 3.97, "rev-vdW-DF2": 3.19, "RPBE": 1.27, "ωB97M-V": 4.22}, {"member": "C₂H₅", "note": "[Sn with 1 C₂H₅] → [vacancy] + SnF₃(C₂H₅).", "r²SCAN+rVV10": 4.84, "HSE06-D3(BJ)": 4.37, "rev-vdW-DF2": 3.59, "RPBE": 1.52, "ωB97M-V": 4.61}, {"member": "H", "note": "[Sn with 1 H] → [vacancy] + SnHF₃. By a learned potential, the surface with 1 H on its Sn atom and 1 F fewer is metastable by about 0.7 eV.", "r²SCAN+rVV10": 4.5, "HSE06-D3(BJ)": 4.04, "rev-vdW-DF2": 3.27, "RPBE": 1.47, "ωB97M-V": 4.27}, {"member": "HCOO", "note": "[Sn with 1 HCOO] → [vacancy] + SnF₃(HCOO).", "r²SCAN+rVV10": 4.32, "HSE06-D3(BJ)": 3.76, "rev-vdW-DF2": 3.15, "RPBE": 1.14, "ωB97M-V": 4.11}, {"member": "I", "note": "[Sn with 1 I] → [vacancy] + SnF₃I.", "r²SCAN+rVV10": 4.44, "HSE06-D3(BJ)": 4.03, "rev-vdW-DF2": 3.21, "RPBE": 1.21, "ωB97M-V": 4.25}, {"member": "Me₂amd", "note": "[Sn with 1 Me₂amd] → [vacancy] + SnF₃(Me₂amd).", "r²SCAN+rVV10": 4.69, "HSE06-D3(BJ)": 4.14, "rev-vdW-DF2": 3.4, "RPBE": 0.92}, {"member": "NH₂", "note": "[Sn with 1 NH₂] → [vacancy] + SnF₃(NH₂).", "r²SCAN+rVV10": 4.81, "HSE06-D3(BJ)": 4.32, "rev-vdW-DF2": 3.58, "RPBE": 1.63, "ωB97M-V": 4.54}, {"member": "NMe₂", "note": "[Sn with 1 NMe₂] → [vacancy] + SnF₃(NMe₂).", "r²SCAN+rVV10": 4.88, "HSE06-D3(BJ)": 4.35, "rev-vdW-DF2": 3.61, "RPBE": 1.42}, {"member": "OCH₃", "note": "[Sn with 1 OCH₃] → [vacancy] + SnF₃(OCH₃).", "r²SCAN+rVV10": 4.73, "HSE06-D3(BJ)": 4.21, "rev-vdW-DF2": 3.45, "RPBE": 1.45, "ωB97M-V": 4.47}, {"member": "OH", "note": "[Sn with 1 OH] → [vacancy] + SnF₃(OH).", "r²SCAN+rVV10": 4.85, "HSE06-D3(BJ)": 4.34, "rev-vdW-DF2": 3.58, "RPBE": 1.69, "ωB97M-V": 4.6}, {"member": "SCH₃", "note": "[Sn with 1 SCH₃] → [vacancy] + SnF₃(SCH₃).", "r²SCAN+rVV10": 4.66, "HSE06-D3(BJ)": 4.22, "rev-vdW-DF2": 3.42, "RPBE": 1.32, "ωB97M-V": 4.44}, {"member": "acac", "note": "[Sn with 1 acac] → [vacancy] + SnF₃(acac).", "r²SCAN+rVV10": 4.65, "HSE06-D3(BJ)": 4.11, "rev-vdW-DF2": 3.45, "RPBE": 1.14, "ωB97M-V": 4.46}, {"member": "acnac", "note": "[Sn with 1 acnac] → [vacancy] + SnF₃(acnac).", "r²SCAN+rVV10": 4.65, "HSE06-D3(BJ)": 4.11, "rev-vdW-DF2": 3.5, "RPBE": 1.2, "ωB97M-V": 4.47}, {"member": "dmae", "note": "[Sn with 1 dmae] → [vacancy] + SnF₃(dmae).", "r²SCAN+rVV10": 5.11, "HSE06-D3(BJ)": 4.42, "rev-vdW-DF2": 4.07, "RPBE": 1.51, "ωB97M-V": 4.93}, {"member": "hfac", "note": "[Sn with 1 hfac] → [vacancy] + SnF₃(hfac).", "r²SCAN+rVV10": 4.38, "HSE06-D3(BJ)": 3.72, "rev-vdW-DF2": 3.05, "RPBE": 0.59, "ωB97M-V": 4.14}, {"member": "tfac", "note": "[Sn with 1 tfac] → [vacancy] + SnF₃(tfac).", "r²SCAN+rVV10": 4.51, "HSE06-D3(BJ)": 3.93, "rev-vdW-DF2": 3.28, "RPBE": 0.94, "ωB97M-V": 4.3}], "agreement": {"margin": 0.03, "all methods but RPBE": {"on_each_member's_sign": {"agree": 20, "disagree": 0}, "on_each_pair's_order": {"agree": 150, "disagree": 13, "too_close_to_tell": 27}}, "all methods": {"on_each_member's_sign": {"agree": 20, "disagree": 0}, "on_each_pair's_order": {"agree": 119, "disagree": 42, "too_close_to_tell": 29}}, "HSE06-D3(BJ) against r²SCAN+rVV10": {"on_each_member's_sign": {"agree": 20, "disagree": 0}, "on_each_pair's_order": {"agree": 157, "disagree": 4, "too_close_to_tell": 29}, "mean_difference": -0.523, "mean_absolute_difference_as_percent_of_the_mean_size": 11.3, "mean_absolute_difference_in_changes_between_members_as_percent_of_their_mean_size": 34.0}, "rev-vdW-DF2 against r²SCAN+rVV10": {"on_each_member's_sign": {"agree": 20, "disagree": 0}, "on_each_pair's_order": {"agree": 156, "disagree": 6, "too_close_to_tell": 28}, "mean_difference": -1.23, "mean_absolute_difference_as_percent_of_the_mean_size": 26.6, "mean_absolute_difference_in_changes_between_members_as_percent_of_their_mean_size": 27.7}, "ωB97M-V against r²SCAN+rVV10": {"on_each_member's_sign": {"agree": 18, "disagree": 0}, "on_each_pair's_order": {"agree": 126, "disagree": 0, "too_close_to_tell": 27}, "mean_difference": -0.218, "mean_absolute_difference_as_percent_of_the_mean_size": 4.7, "mean_absolute_difference_in_changes_between_members_as_percent_of_their_mean_size": 13.0}, "RPBE against r²SCAN+rVV10": {"on_each_member's_sign": {"agree": 20, "disagree": 0}, "on_each_pair's_order": {"agree": 129, "disagree": 33, "too_close_to_tell": 28}, "mean_difference": -3.35, "mean_absolute_difference_as_percent_of_the_mean_size": 72.5, "mean_absolute_difference_in_changes_between_members_as_percent_of_their_mean_size": 100.6}}}, {"quantity": "the energy of the whole removal from this site, in eV", "methods_and_checks": ["A model of a step in thermal atomic layer etching. Materials and reagents are varied systematically, so this pair needn't be a known or workable etch. Each value is the energy of its equation's right side less the left, so a large positive one is a very unfavourable step. What isn't in square brackets is a gas. Each gas is the one written molecule, though some would condense or form dimers, as those of Al and Ga do strongly. Plane-wave PAW DFT, with no zero-point terms. Learned potentials proposed the structures, r²SCAN+rVV10 converged them, and any other method is a single point on those. RPBE has no dispersion term, so can put a state that dispersion binds, as it does a large adsorbed molecule, far too high. This sort missed our check against the temperatures at which chlorosilanes and TiCl₄ begin to etch fluoride powders, which tests only an order. Over 17 cases, the energy of an atom's whole removal from one flat face in r²SCAN+rVV10 put 28 of 38 like pairs (74%) in the measured order, where the mark was 75% and chance gives 50%. Those cases rest on seven slabs, and no other ligand or sort of surface was tested. With two or more ligands on the atom, one search alone can miss a far lower form. "], "members": [{"member": "Br", "note": "[surface] + HBr → [vacancy] + SnF₃Br + HF.", "r²SCAN+rVV10": 3.95, "HSE06-D3(BJ)": 3.33, "rev-vdW-DF2": 2.66, "RPBE": 0.88, "ωB97M-V": 3.66}, {"member": "CF₃COO", "note": "[surface] + CF₃COOH → [vacancy] + SnF₃(CF₃COO) + HF.", "r²SCAN+rVV10": 4.48, "HSE06-D3(BJ)": 4.02, "rev-vdW-DF2": 3.25, "RPBE": 1.58, "ωB97M-V": 4.28}, {"member": "CH₃", "note": "[surface] + CH₄ → [vacancy] + SnF₃(CH₃) + HF.", "r²SCAN+rVV10": 4.87, "HSE06-D3(BJ)": 4.2, "rev-vdW-DF2": 3.49, "RPBE": 1.73, "ωB97M-V": 4.5}, {"member": "CH₃COO", "note": "[surface] + CH₃COOH → [vacancy] + SnF₃(CH₃COO) + HF.", "r²SCAN+rVV10": 4.2, "HSE06-D3(BJ)": 3.74, "rev-vdW-DF2": 2.98, "RPBE": 1.34, "ωB97M-V": 3.99}, {"member": "Cl", "note": "[surface] + HCl → [vacancy] + SnF₃Cl + HF.", "r²SCAN+rVV10": 4.15, "HSE06-D3(BJ)": 3.55, "rev-vdW-DF2": 2.86, "RPBE": 1.08, "ωB97M-V": 3.85}, {"member": "C₂H₅", "note": "[surface] + C₂H₆ → [vacancy] + SnF₃(C₂H₅) + HF.", "r²SCAN+rVV10": 4.87, "HSE06-D3(BJ)": 4.2, "rev-vdW-DF2": 3.47, "RPBE": 1.75, "ωB97M-V": 4.51}, {"member": "H", "note": "[surface] + H₂ → [vacancy] + SnHF₃ + HF.", "r²SCAN+rVV10": 4.7, "HSE06-D3(BJ)": 3.98, "rev-vdW-DF2": 3.35, "RPBE": 1.51, "ωB97M-V": 4.29}, {"member": "HCOO", "note": "[surface] + HCOOH → [vacancy] + SnF₃(HCOO) + HF.", "r²SCAN+rVV10": 4.33, "HSE06-D3(BJ)": 3.87, "rev-vdW-DF2": 3.1, "RPBE": 1.44, "ωB97M-V": 4.12}, {"member": "I", "note": "[surface] + HI → [vacancy] + SnF₃I + HF.", "r²SCAN+rVV10": 3.81, "HSE06-D3(BJ)": 3.18, "rev-vdW-DF2": 2.52, "RPBE": 0.74, "ωB97M-V": 3.54}, {"member": "Me₂amd", "note": "[surface] + H(Me₂amd) → [vacancy] + SnF₃(Me₂amd) + HF.", "r²SCAN+rVV10": 3.89, "HSE06-D3(BJ)": 3.34, "rev-vdW-DF2": 2.64, "RPBE": 1.06, "ωB97M-V": 3.65}, {"member": "NH₂", "note": "[surface] + NH₃ → [vacancy] + SnF₃(NH₂) + HF.", "r²SCAN+rVV10": 4.89, "HSE06-D3(BJ)": 4.27, "rev-vdW-DF2": 3.55, "RPBE": 1.79, "ωB97M-V": 4.56}, {"member": "NMe₂", "note": "[surface] + HNMe₂ → [vacancy] + SnF₃(NMe₂) + HF.", "r²SCAN+rVV10": 4.89, "HSE06-D3(BJ)": 4.29, "rev-vdW-DF2": 3.53, "RPBE": 1.86, "ωB97M-V": 4.58}, {"member": "OCH₃", "note": "[surface] + CH₃OH → [vacancy] + SnF₃(OCH₃) + HF.", "r²SCAN+rVV10": 4.78, "HSE06-D3(BJ)": 4.24, "rev-vdW-DF2": 3.46, "RPBE": 1.72, "ωB97M-V": 4.51}, {"member": "OH", "note": "[surface] + H₂O → [vacancy] + SnF₃(OH) + HF.", "r²SCAN+rVV10": 4.78, "HSE06-D3(BJ)": 4.22, "rev-vdW-DF2": 3.47, "RPBE": 1.69, "ωB97M-V": 4.49}, {"member": "SCH₃", "note": "[surface] + CH₃SH → [vacancy] + SnF₃(SCH₃) + HF.", "r²SCAN+rVV10": 4.22, "HSE06-D3(BJ)": 3.59, "rev-vdW-DF2": 2.88, "RPBE": 1.15, "ωB97M-V": 3.94}, {"member": "acac", "note": "[surface] + Hacac → [vacancy] + SnF₃(acac) + HF.", "r²SCAN+rVV10": 4.05, "HSE06-D3(BJ)": 3.58, "rev-vdW-DF2": 2.91, "RPBE": 1.33, "ωB97M-V": 3.78}, {"member": "acnac", "note": "[surface] + Hacnac → [vacancy] + SnF₃(acnac) + HF.", "r²SCAN+rVV10": 3.86, "HSE06-D3(BJ)": 3.36, "rev-vdW-DF2": 2.72, "RPBE": 1.16, "ωB97M-V": 3.59}, {"member": "dmae", "note": "[surface] + Hdmae → [vacancy] + SnF₃(dmae) + HF.", "r²SCAN+rVV10": 3.67, "HSE06-D3(BJ)": 3.25, "rev-vdW-DF2": 2.5, "RPBE": 1.1, "ωB97M-V": 3.45}, {"member": "hfac", "note": "[surface] + Hhfac → [vacancy] + SnF₃(hfac) + HF.", "r²SCAN+rVV10": 4.34, "HSE06-D3(BJ)": 3.88, "rev-vdW-DF2": 3.19, "RPBE": 1.6, "ωB97M-V": 4.1}, {"member": "tfac", "note": "[surface] + Htfac → [vacancy] + SnF₃(tfac) + HF.", "r²SCAN+rVV10": 4.23, "HSE06-D3(BJ)": 3.76, "rev-vdW-DF2": 3.09, "RPBE": 1.51, "ωB97M-V": 3.95}], "agreement": {"margin": 0.03, "all methods but RPBE": {"on_each_member's_sign": {"agree": 20, "disagree": 0}, "on_each_pair's_order": {"agree": 165, "disagree": 8, "too_close_to_tell": 17}}, "all methods": {"on_each_member's_sign": {"agree": 20, "disagree": 0}, "on_each_pair's_order": {"agree": 155, "disagree": 15, "too_close_to_tell": 20}}, "HSE06-D3(BJ) against r²SCAN+rVV10": {"on_each_member's_sign": {"agree": 20, "disagree": 0}, "on_each_pair's_order": {"agree": 167, "disagree": 4, "too_close_to_tell": 19}, "mean_difference": -0.556, "mean_absolute_difference_as_percent_of_the_mean_size": 12.8, "mean_absolute_difference_in_changes_between_members_as_percent_of_their_mean_size": 21.6}, "rev-vdW-DF2 against r²SCAN+rVV10": {"on_each_member's_sign": {"agree": 20, "disagree": 0}, "on_each_pair's_order": {"agree": 167, "disagree": 2, "too_close_to_tell": 21}, "mean_difference": -1.27, "mean_absolute_difference_as_percent_of_the_mean_size": 29.1, "mean_absolute_difference_in_changes_between_members_as_percent_of_their_mean_size": 20.9}, "ωB97M-V against r²SCAN+rVV10": {"on_each_member's_sign": {"agree": 20, "disagree": 0}, "on_each_pair's_order": {"agree": 172, "disagree": 0, "too_close_to_tell": 18}, "mean_difference": -0.281, "mean_absolute_difference_as_percent_of_the_mean_size": 6.5, "mean_absolute_difference_in_changes_between_members_as_percent_of_their_mean_size": 13.2}, "RPBE against r²SCAN+rVV10": {"on_each_member's_sign": {"agree": 20, "disagree": 0}, "on_each_pair's_order": {"agree": 159, "disagree": 11, "too_close_to_tell": 20}, "mean_difference": -2.95, "mean_absolute_difference_as_percent_of_the_mean_size": 67.8, "mean_absolute_difference_in_changes_between_members_as_percent_of_their_mean_size": 43.1}}}, {"quantity": "the energy of the whole removal from the bulk crystal, in eV", "methods_and_checks": ["A model of a step in thermal atomic layer etching. Materials and reagents are varied systematically, so this pair needn't be a known or workable etch. Each value is the energy of its equation's right side less the left, so a large positive one is a very unfavourable step. What isn't in square brackets is a gas. Each gas is the one written molecule, though some would condense or form dimers, as those of Al and Ga do strongly. Plane-wave PAW DFT, with no zero-point terms. Learned potentials proposed the structures, r²SCAN+rVV10 converged them, and any other method is a single point on those. RPBE has no dispersion term, so can put a state that dispersion binds, as it does a large adsorbed molecule, far too high. This sort missed our check against the temperatures at which chlorosilanes and TiCl₄ begin to etch fluoride powders, which tests only an order. Over 17 cases, the energy of an atom's whole removal from one flat face in r²SCAN+rVV10 put 28 of 38 like pairs (74%) in the measured order, where the mark was 75% and chance gives 50%. Those cases rest on seven slabs, and no other ligand or sort of surface was tested. With two or more ligands on the atom, one search alone can miss a far lower form. "], "members": [{"member": "Br", "note": "[Sn's share of the crystal] + HBr → SnF₃Br + HF.", "r²SCAN+rVV10": 1.52, "HSE06-D3(BJ)": 1.03, "rev-vdW-DF2": 0.85, "RPBE": -0.3, "ωB97M-V": 1.33}, {"member": "CF₃COO", "note": "[Sn's share of the crystal] + CF₃COOH → SnF₃(CF₃COO) + HF.", "r²SCAN+rVV10": 2.05, "HSE06-D3(BJ)": 1.72, "rev-vdW-DF2": 1.44, "RPBE": 0.41, "ωB97M-V": 1.94}, {"member": "CH₃", "note": "[Sn's share of the crystal] + CH₄ → SnF₃(CH₃) + HF.", "r²SCAN+rVV10": 2.44, "HSE06-D3(BJ)": 1.9, "rev-vdW-DF2": 1.68, "RPBE": 0.56, "ωB97M-V": 2.17}, {"member": "CH₃COO", "note": "[Sn's share of the crystal] + CH₃COOH → SnF₃(CH₃COO) + HF.", "r²SCAN+rVV10": 1.77, "HSE06-D3(BJ)": 1.44, "rev-vdW-DF2": 1.17, "RPBE": 0.16, "ωB97M-V": 1.66}, {"member": "Cl", "note": "[Sn's share of the crystal] + HCl → SnF₃Cl + HF.", "r²SCAN+rVV10": 1.72, "HSE06-D3(BJ)": 1.25, "rev-vdW-DF2": 1.05, "RPBE": -0.1, "ωB97M-V": 1.52}, {"member": "C₂H₅", "note": "[Sn's share of the crystal] + C₂H₆ → SnF₃(C₂H₅) + HF.", "r²SCAN+rVV10": 2.43, "HSE06-D3(BJ)": 1.9, "rev-vdW-DF2": 1.66, "RPBE": 0.57, "ωB97M-V": 2.18}, {"member": "H", "note": "[Sn's share of the crystal] + H₂ → SnHF₃ + HF.", "r²SCAN+rVV10": 2.26, "HSE06-D3(BJ)": 1.68, "rev-vdW-DF2": 1.54, "RPBE": 0.34, "ωB97M-V": 1.96}, {"member": "HCOO", "note": "[Sn's share of the crystal] + HCOOH → SnF₃(HCOO) + HF.", "r²SCAN+rVV10": 1.89, "HSE06-D3(BJ)": 1.57, "rev-vdW-DF2": 1.29, "RPBE": 0.27, "ωB97M-V": 1.78}, {"member": "I", "note": "[Sn's share of the crystal] + HI → SnF₃I + HF.", "r²SCAN+rVV10": 1.38, "HSE06-D3(BJ)": 0.88, "rev-vdW-DF2": 0.71, "RPBE": -0.44, "ωB97M-V": 1.2}, {"member": "Me₂amd", "note": "[Sn's share of the crystal] + H(Me₂amd) → SnF₃(Me₂amd) + HF.", "r²SCAN+rVV10": 1.46, "HSE06-D3(BJ)": 1.04, "rev-vdW-DF2": 0.83, "RPBE": -0.11, "ωB97M-V": 1.31}, {"member": "NH₂", "note": "[Sn's share of the crystal] + NH₃ → SnF₃(NH₂) + HF.", "r²SCAN+rVV10": 2.46, "HSE06-D3(BJ)": 1.97, "rev-vdW-DF2": 1.74, "RPBE": 0.62, "ωB97M-V": 2.22}, {"member": "NMe₂", "note": "[Sn's share of the crystal] + HNMe₂ → SnF₃(NMe₂) + HF.", "r²SCAN+rVV10": 2.46, "HSE06-D3(BJ)": 1.99, "rev-vdW-DF2": 1.72, "RPBE": 0.69, "ωB97M-V": 2.25}, {"member": "OCH₃", "note": "[Sn's share of the crystal] + CH₃OH → SnF₃(OCH₃) + HF.", "r²SCAN+rVV10": 2.35, "HSE06-D3(BJ)": 1.94, "rev-vdW-DF2": 1.65, "RPBE": 0.55, "ωB97M-V": 2.17}, {"member": "OH", "note": "[Sn's share of the crystal] + H₂O → SnF₃(OH) + HF.", "r²SCAN+rVV10": 2.35, "HSE06-D3(BJ)": 1.92, "rev-vdW-DF2": 1.66, "RPBE": 0.52, "ωB97M-V": 2.16}, {"member": "SCH₃", "note": "[Sn's share of the crystal] + CH₃SH → SnF₃(SCH₃) + HF.", "r²SCAN+rVV10": 1.79, "HSE06-D3(BJ)": 1.29, "rev-vdW-DF2": 1.07, "RPBE": -0.03, "ωB97M-V": 1.6}, {"member": "acac", "note": "[Sn's share of the crystal] + Hacac → SnF₃(acac) + HF.", "r²SCAN+rVV10": 1.61, "HSE06-D3(BJ)": 1.28, "rev-vdW-DF2": 1.1, "RPBE": 0.15, "ωB97M-V": 1.44}, {"member": "acnac", "note": "[Sn's share of the crystal] + Hacnac → SnF₃(acnac) + HF.", "r²SCAN+rVV10": 1.42, "HSE06-D3(BJ)": 1.06, "rev-vdW-DF2": 0.91, "RPBE": -0.01, "ωB97M-V": 1.26}, {"member": "dmae", "note": "[Sn's share of the crystal] + Hdmae → SnF₃(dmae) + HF.", "r²SCAN+rVV10": 1.24, "HSE06-D3(BJ)": 0.95, "rev-vdW-DF2": 0.69, "RPBE": -0.07, "ωB97M-V": 1.12}, {"member": "hfac", "note": "[Sn's share of the crystal] + Hhfac → SnF₃(hfac) + HF.", "r²SCAN+rVV10": 1.9, "HSE06-D3(BJ)": 1.58, "rev-vdW-DF2": 1.38, "RPBE": 0.43, "ωB97M-V": 1.76}, {"member": "tfac", "note": "[Sn's share of the crystal] + Htfac → SnF₃(tfac) + HF.", "r²SCAN+rVV10": 1.8, "HSE06-D3(BJ)": 1.46, "rev-vdW-DF2": 1.28, "RPBE": 0.33, "ωB97M-V": 1.62}], "agreement": {"margin": 0.03, "all methods but RPBE": {"on_each_member's_sign": {"agree": 20, "disagree": 0}, "on_each_pair's_order": {"agree": 165, "disagree": 8, "too_close_to_tell": 17}}, "all methods": {"on_each_member's_sign": {"agree": 13, "disagree": 5, "too_close_to_tell": 2}, "on_each_pair's_order": {"agree": 155, "disagree": 15, "too_close_to_tell": 20}}, "HSE06-D3(BJ) against r²SCAN+rVV10": {"on_each_member's_sign": {"agree": 20, "disagree": 0}, "on_each_pair's_order": {"agree": 167, "disagree": 4, "too_close_to_tell": 19}, "mean_difference": -0.422, "mean_absolute_difference_as_percent_of_the_mean_size": 22.1, "mean_absolute_difference_in_changes_between_members_as_percent_of_their_mean_size": 21.7}, "rev-vdW-DF2 against r²SCAN+rVV10": {"on_each_member's_sign": {"agree": 20, "disagree": 0}, "on_each_pair's_order": {"agree": 167, "disagree": 3, "too_close_to_tell": 20}, "mean_difference": -0.644, "mean_absolute_difference_as_percent_of_the_mean_size": 33.6, "mean_absolute_difference_in_changes_between_members_as_percent_of_their_mean_size": 21.2}, "ωB97M-V against r²SCAN+rVV10": {"on_each_member's_sign": {"agree": 20, "disagree": 0}, "on_each_pair's_order": {"agree": 173, "disagree": 0, "too_close_to_tell": 17}, "mean_difference": -0.182, "mean_absolute_difference_as_percent_of_the_mean_size": 9.5, "mean_absolute_difference_in_changes_between_members_as_percent_of_their_mean_size": 12.7}, "RPBE against r²SCAN+rVV10": {"on_each_member's_sign": {"agree": 13, "disagree": 5, "too_close_to_tell": 2}, "on_each_pair's_order": {"agree": 159, "disagree": 12, "too_close_to_tell": 19}, "mean_difference": -1.69, "mean_absolute_difference_as_percent_of_the_mean_size": 88.1, "mean_absolute_difference_in_changes_between_members_as_percent_of_their_mean_size": 43.3}}}]}